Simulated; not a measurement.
{"formula": "TbErSe2Br2", "space_group": "Pmm2", "property": "band gap", "method": {"name": "HSE06, without phonons or spin–orbit coupling", "program": "our DFT code", "known_error": "In our tests on six semiconductors with 4f electrons in the core, HSE06's gap was narrower than the measured one, mostly an edge of absorption, by 0.35 eV on average and by up to 0.6."}, "notes": ["Real 4f levels can lie within the gap, and absorb light below it.", "Coordinates of k are in the reciprocal axes of the conventional cell.", "The remaining notes are on the crystal's structure and ground state.", "Tb and Er are calculated as trivalent, with their 4f electrons held in the core, so those moments and levels are left out. Their PAW files are pslibrary's, regenerated with an added f projector that was set by agreement with VASP."], "structure": {"cell": {"a": 4.084, "b": 5.602, "c": 7.931}, "sites": [["Tb", "1a", 0, 0, 0], ["Er", "1d", 0.5, 0.5, 0.2892], ["Se", "1b", 0, 0.5, 0.0418], ["Se", "1c", 0.5, 0, 0.2537], ["Br", "1b", 0, 0.5, 0.5271], ["Br", "1c", 0.5, 0, 0.7563]], "relaxed_in": "r²SCAN+rVV10", "starting_structure": "a calculated one from the Open Quantum Materials Database"}, "values": {"band_gap_eV": 3.15, "gap_type": "direct", "valence_top_at": "Γ", "conduction_bottom_at": "Γ", "least_direct_gap_eV": 3.15}, "ground_state": {"method": "r²SCAN+rVV10", "program": "our DFT code", "energy_above_hull_meV_per_atom": 6, "band_gap_eV": 2.65, "magnetic_order_without_4f_moments": "none"}, "notes_on_the_results": {"notes": ["The conduction bands are as low at the zone-boundary point k = (0.5, 0, 0), to within 0.01 eV."]}, "run_times": {"this_property": ["Our DFT code, HSE06 single point (6 atoms, 64 k-points): 29 s on 16 vCPUs (Intel Xeon)."]}}